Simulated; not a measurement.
{"property": "core-level binding energies and their shifts (XPS)", "surface": "bare Ir(111)", "species": "CpH (cyclopentadiene), adsorbed whole. 4 of its C are each bonded to 1 Ir of the surface.", "structure_from": "r²SCAN+rVV10 in our DFT code relaxed it, after a search with a learned potential. It's the lowest structure found in which the adsorbate stays whole, and its reactions, which may lead lower, weren't searched for. In that functional it lies at -2.61 eV from the clean slab and the free adsorbate.", "series": ["Core levels after adsorption of CpH on the close-packed faces of bare metals, changing the metal"], "slab": "The slab was cut from the bulk crystal, with 4 atomic layers. The lowest 2 are held at the bulk's places. Here its cell has 64 Ir, 5 C and 6 H in all, on 1.02 nm², which makes 0.98 of the added species per nm².", "definition": "A binding energy is the energy that takes one electron out of that atom's core shell, with the other electrons relaxed and the nuclei held, as in the main line of an X-ray photoelectron spectrum (XPS). It counts from the Fermi level. For a shift from a gas, the clean face's work function is added. A shift is this line less the other, so that a positive one is a higher binding energy. Its initial-state part is the change in the depth of the shell's Kohn–Sham level without a hole, and its final-state part is the rest, which is negative where the hole is better screened. Satellites, multiplets and vibrations are left out.", "method": "Plane-wave PAW DFT in VASP 6.6.1, in r²SCAN, RPBE and PBEsol, all on that one structure, with a cutoff of 450 eV, real-space projectors, Gaussian smearing of 0.15 eV, a shifted 3×3 mesh, and the Coulomb kernel cut off across the vacuum. The PAW files are Ir, C and H. Each energy is the difference of two self-consistent total energies, with and without the hole (ΔSCF). The hole is spherical and has no spin, and the rest of the core is frozen. The runs have no spin. The electron goes to the Fermi level. Our own classical correction, for a charge and its mirror image with the calculated dipole, takes out the repulsion of the hole's periodic images. Charges are Bader's, from critic2, and count the hole's own. They're only a rough guide to a shift, since a hole makes its atom's basin swell, and the border between two atoms of one element moves easily. So a species' gain of Bader electrons overstates what the hole draws from the slab, most of all where its atom is bonded to the surface. A bond here is a distance within about 0.4 Å of the sum of two covalent radii.", "scale": "The calculation gives only differences, so each functional is made to match one measured line of each element, which no shift depends on: C 1s at 290.84 eV in CH4 gas (as given by Wang and Chong, 2025); Ir 4f7/2 at 60.8 eV from the Fermi level in iridium (as given by the X-Ray Data Booklet).", "known_errors": "Our lab check was on faces of metals, clean and with atoms or small molecules. r²SCAN missed 19 measured shifts of the substrate's own top atoms by 0.07 eV on average, or 20% of their mean size (RPBE by 0.06 eV and PBEsol by 0.06 eV), and by 0.1 at most, and had the right sign in 15 of the 15 of 0.2 eV or more. It missed 34 binding energies by 0.20 eV on average, or 0.05% (RPBE by 0.26 eV and PBEsol by 0.27 eV), and by 0.7 at most. In a change of those from one species or surface to another it missed by 0.29 eV, or 23% of the changes' mean size. That met our own marks. It had no case like this one, with such a species on this sort of substrate, so these values' errors may be larger. On the molecules by which we chose the PAW files, r²SCAN's shifts differed on average from those of all-electron PySCF, whose whole core relaxes, by 0.05 eV for C (1%; 10 molecules; 0.03 eV in the final-state part alone). No all-electron calculation has tested the frozen core of Ir. In tests on Al, Cu or Ru, a line moved by 0.02 eV on average and 0.07 at most with the holes twice as far apart, at the same coverage (6 holes, in PBEsol); by 0.01 eV on average and 0.02 at most with a finer k-mesh (6 holes, in PBEsol); by 0.04 eV on average and 0.14 at most with a cutoff of 600 eV and exact projectors (6 holes, in r²SCAN). At the top of a tall species the holes' distance moved one by 0.11 eV. No thicker slab of a metal was tested. No shift of a surface species from a free molecule was checked against measurements, and such a one also has the error of the face's vacuum level. The lines are for this coverage, and include the field of the species in the other cells. In three PBEsol tests outside metals, a quarter of the coverage moved a line by 0.14 to 0.37 eV, or 14 to 27% of the species' change to the vacuum level. A line also depends on its structure: bonds 0.02 Å shorter moved one molecule's Hf 4f by 0.22 eV.", "substrate": {"about": "Its own lines are of a hole in a supercell of 64 atoms of the bulk crystal, at the slab's calculated lattice. The scales' crystals have lattices of their own, so even a pure metal's line can differ a little from the one that sets its scale.", "binding_energy_eV": {"Ir 4f7/2": {"r²SCAN": 60.81, "RPBE": 60.81, "PBEsol": 60.81}}, "clean_face's_work_function_eV": {"r²SCAN": 5.56, "RPBE": 5.35, "PBEsol": 5.64}, "work_function_with_the_species_in_r²SCAN_eV": 4.59}, "lines": [{"line": "C 1s", "atom": "C1", "which_is": "C in CpH, bonded to H and 2 C, and to Ir of the surface", "atoms_like_it_with_itself": 3, "bond_lengths_ang": {"H": [1.09], "C": [1.48, 1.52], "surface Ir": [2.12]}, "height_over_the_clean_face's_outermost_heavy_atom_ang": 2.1, "binding_energy_eV": {"r²SCAN": 283.6, "RPBE": 283.69, "PBEsol": 283.78}, "shifts": [{"from": "free CpH's C bonded to H and 2 C (the one at 290.32 eV in r²SCAN, 1.35 and 1.46 Å from its heavy neighbours)", "eV": {"r²SCAN": -1.16, "RPBE": -1.22, "PBEsol": -0.98}, "initial-state_part_in_r²SCAN_eV": 1.96, "final-state_part_in_r²SCAN_eV": -3.12}], "in_r²SCAN": {"bader_charge_without_and_with_the_hole_e": [-0.05, -1.05], "species'_gain_of_bader_electrons_with_the_hole": 0.88, "range_of_the_like_atoms'_initial-state_shifts_from_this_one_eV": [-0.2, 0.17], "correction_for_the_hole's_images_already_included_eV": -0.01}}, {"line": "C 1s", "atom": "C2", "which_is": "C in CpH, bonded to H and 2 C, and to Ir of the surface", "atoms_like_it_with_itself": 1, "bond_lengths_ang": {"H": [1.09], "C": [1.43, 1.48], "surface Ir": [2.28]}, "height_over_the_clean_face's_outermost_heavy_atom_ang": 2.1, "binding_energy_eV": {"r²SCAN": 284.14, "RPBE": 284.17, "PBEsol": 284.27}, "shifts": [{"from": "free CpH's C bonded to H and 2 C (the one at 290.32 eV in r²SCAN, 1.35 and 1.46 Å from its heavy neighbours)", "eV": {"r²SCAN": -0.62, "RPBE": -0.73, "PBEsol": -0.5}, "initial-state_part_in_r²SCAN_eV": 2.56, "final-state_part_in_r²SCAN_eV": -3.18}], "in_r²SCAN": {"bader_charge_without_and_with_the_hole_e": [-0.16, -1.16], "species'_gain_of_bader_electrons_with_the_hole": 0.85, "correction_for_the_hole's_images_already_included_eV": -0.01}}, {"line": "C 1s", "atom": "C3", "which_is": "C in CpH, bonded to 2 H and 2 C", "atoms_like_it_with_itself": 1, "bond_lengths_ang": {"H": [1.1, 1.1], "C": [1.51, 1.53]}, "height_over_the_clean_face's_outermost_heavy_atom_ang": 2.8, "binding_energy_eV": {"r²SCAN": 283.99, "RPBE": 284.04, "PBEsol": 284.05}, "shifts": [{"from": "free CpH's C bonded to 2 H and 2 C", "eV": {"r²SCAN": -1.39, "RPBE": -1.51, "PBEsol": -1.32}, "initial-state_part_in_r²SCAN_eV": 1.25, "final-state_part_in_r²SCAN_eV": -2.64}], "in_r²SCAN": {"bader_charge_without_and_with_the_hole_e": [0.02, -1.09], "species'_gain_of_bader_electrons_with_the_hole": 0.67, "correction_for_the_hole's_images_already_included_eV": -0.04}}, {"line": "Ir 4f7/2", "atom": "Ir4", "which_is": "surface Ir bonded to 9 Ir, and to 2 C of the species", "atoms_like_it_with_itself": 1, "bond_lengths_ang": {"Ir": "2.70 to 2.81", "species C": [2.17, 2.28]}, "height_over_the_clean_face's_outermost_heavy_atom_ang": 0.2, "binding_energy_eV": {"r²SCAN": 60.62, "RPBE": 60.63, "PBEsol": 60.62}, "shifts": [{"from": "the substrate's own line", "eV": {"r²SCAN": -0.18, "RPBE": -0.18, "PBEsol": -0.18}, "initial-state_part_in_r²SCAN_eV": -0.37, "final-state_part_in_r²SCAN_eV": 0.19}], "in_r²SCAN": {"bader_charge_without_and_with_the_hole_e": [0.05, -0.11], "correction_for_the_hole's_images_already_included_eV": 0.0}}, {"line": "Ir 4f7/2", "atom": "Ir5", "which_is": "surface Ir bonded to 9 Ir, and to C of the species", "atoms_like_it_with_itself": 2, "bond_lengths_ang": {"Ir": "2.69 to 2.79", "species C": [2.13]}, "height_over_the_clean_face's_outermost_heavy_atom_ang": 0.1, "binding_energy_eV": {"r²SCAN": 60.47, "RPBE": 60.49, "PBEsol": 60.49}, "shifts": [{"from": "the substrate's own line", "eV": {"r²SCAN": -0.33, "RPBE": -0.32, "PBEsol": -0.32}, "initial-state_part_in_r²SCAN_eV": -0.45, "final-state_part_in_r²SCAN_eV": 0.12}], "in_r²SCAN": {"bader_charge_without_and_with_the_hole_e": [0.06, -0.12], "correction_for_the_hole's_images_already_included_eV": 0.0}}], "agreement_of_the_functionals": {"shifts_whose_sign_they_agree_on": 5, "shifts_whose_sign_they_disagree_on": 0, "their_mean_span": "0.13 eV, or 18% of the shifts' mean size"}, "clean_face's_top_atoms'_binding_energies_in_r²SCAN_eV": ["Ir bonded to 9 Ir, 0.0 Å deep: 60.34", "Ir bonded to 12 Ir, 2.2 Å deep: 60.96"], "structure": {"about": "In Å, with z along the outward normal. The atoms with lines are numbered, and the rest of the species and the slab's nearest atoms follow.", "cell_ang": [[10.844, 0.0, 0.0], [-5.422, 9.391, 0.0], [0.0, 0.0, 21.0]], "atoms": ["C1 0.00 0.00 0.00", "C2 -1.16 -0.91 0.05", "C3 -1.98 1.22 0.67", "Ir4 -2.21 -0.45 -1.92", "Ir5 -0.77 1.94 -1.99", "C -0.59 1.40 0.06", "C -2.37 -0.17 0.22", "H 0.85 -0.23 0.64", "H 0.04 2.13 0.55", "H -1.90 1.21 1.78", "H -2.70 2.00 0.41", "H -3.27 -0.65 0.61", "H -1.06 -1.97 0.29", "Ir 0.59 -0.40 -2.00", "Ir -0.80 -2.82 -2.09", "Ir -3.53 1.94 -2.10", "Ir 0.56 4.27 -2.09", "Ir -4.90 -0.44 -2.09", "Ir -3.53 -2.80 -2.09", "Ir -2.15 4.28 -2.08", "Ir -2.13 2.68 -4.24", "Ir 0.56 2.69 -4.25", "Ir 1.95 1.94 -2.10", "Ir -0.80 0.35 -4.21", "Ir -3.48 0.34 -4.23", "Ir -2.15 -1.99 -4.25"]}, "run_times": ["the ground state of a slab in VASP, in PBEsol and then RPBE and then r²SCAN (75 atoms): 2,087 s on 16 vCPUs (AMD EPYC).", "a core hole of a slab in VASP, in PBEsol and then RPBE and then r²SCAN, 5 runs (75 atoms): 1,882 to 3,864 s each on 16 vCPUs (AMD EPYC, Intel Xeon)."]}